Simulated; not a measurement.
{"formula": "CrPS4", "space_group": "P-1", "property": "band gap and magnetic moments under pressure", "method": {"name": "r²SCAN+rVV10, from cells of slightly less and more volume with the shape and atoms relaxed, at 0 K", "program": "dft", "known_error": "In our tests of r²SCAN on nine mostly stiff crystals without moments, the gap's dE/d ln V was on average 1.0 eV from the measured one and its dE/dP 7 meV per GPa, though a soft crystal's error per GPa can be many times that, and those tests say nothing of a magnet's slopes."}, "notes": ["Its molecules, chains or layers are only weakly bound to one another, so the modulus, and any slope per GPa, is rough.", "The remaining notes are on the crystal's structure and ground state.", "Without a U, the gap in r²SCAN+rVV10 of a compound with moments on an open d shell can be several times too narrow.", "r²SCAN+rVV10 can choose the wrong magnetic order, or give one to a crystal that really has none."], "caution": "Some of these results are doubtful; see the notes after them.", "structure": {"cell": {"a": 5.846, "b": 6.639, "c": 6.848, "alpha": 85.11, "beta": 80.77, "gamma": 89.89}, "sites": [["Cr", "2i", 0.2273, 0.3811, 0.1218], ["P", "2i", 0.2915, 0.7191, 0.7781], ["S", "2i", 0.0601, 0.7358, 0.5916], ["S", "2i", 0.0755, 0.7237, 0.0529], ["S", "2i", 0.4375, 0.0917, 0.247], ["S", "2i", 0.4524, 0.4377, 0.7838]], "relaxed_in": "r²SCAN+rVV10", "starting_structure": "a calculated one from the Alexandria database"}, "values": {"gap_slope_with_pressure_meV_per_GPa": -41.5, "gap_slope_with_log_volume_eV": 0.63, "least_direct_gap_slope_with_log_volume_eV": 0.08, "log_moment_slope_with_log_volume": 0.07, "hydrostatic_bulk_modulus_GPa": 15.2}, "ground_state": {"method": "r²SCAN+rVV10", "program": "dft", "energy_above_hull_meV_per_atom": 48, "band_gap_eV": 1.45, "magnetic_order": "antiferromagnetic"}, "notes_on_the_results": {"notes": ["With 2% less and more volume (steps of 0.02 in ln V), and the shape and atoms relaxed, in the same magnetic order, the pressure changes by +0.33 and −0.27 GPa, which is a bulk modulus of 15.2 GPa. Each 1% of volume changes a by 0.06%, b by 0.48% and c by 0.49%, and the angles too.", "The r²SCAN+rVV10 gap changes by −13 meV when squeezed and by +13 meV when stretched, so dE/d ln V is 0.63 eV and dE/dP is −41.5 meV per GPa.", "The least direct gap changes by −1 meV when squeezed and by +2 meV when stretched, so its dE/d ln V is 0.08 eV and its dE/dP is −5.5 meV per GPa.", "The integral of the spin density's size, which is 0.59 μB per atom, changes by −0.15% when squeezed and by +0.13% when stretched, so d ln m/d ln V is 0.07.", "A slope of under 1 eV in the volume is within the method's error, so even its sign is unsure.", "The remaining notes are on the crystal's structure and ground state.", "The crystal lies 48 meV per atom above another structure of this formula, in space group C2/m."]}, "run_times": {"this_property": ["r²SCAN+rVV10 relaxation in a fixed cell, 11 runs (24 atoms, 80 k-points, spin-polarised): from 23 s (1 step) to 78 s (5 steps) on 16 vCPUs, summing to 9.0 min.", "r²SCAN+rVV10 single point with band energies, 3 runs (24 atoms, 80 k-points, bands at 63 k-points, spin-polarised): 32 to 42 s each on 16 vCPUs, summing to 1.8 min.", "Together these used 2.9 vCPU-hours."]}}